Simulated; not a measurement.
{"formula": "Sr2PdTiO6", "space_group": "I4/m", "property": "Seebeck coefficient against doping and temperature", "of": {"carriers": "electrons"}, "method": {"name": "Boltzmann equation at a constant relaxation time, on r²SCAN's bands with spin–orbit coupling", "program": "The DFT code and BoltzTraP2 26.3.1", "known_error": "In our tests on 18 doped crystals with gaps under 1 eV in r²SCAN, it missed 76 measured coefficients by 24 μV/K in the median, and nine in ten by under 100."}, "notes": ["BoltzTraP2 interpolated the bands from 451 k-points that symmetry leaves distinct, and misses further points near the edges by about 1 meV.", "Each mass is that of one parabolic band with as many electrons and the same conductivity or Seebeck coefficient. Those are of the electrons alone, and count the undoped crystal's own among them.", "The values without an axis are for grains of all orientations side by side.", "While one sign of carrier conducts, the coefficient depends on how the relaxation time changes with energy, and not on its length. The second set of values has scattering in proportion to the density of states, which in doped crystals missed measurements by more, nearly always falling short, and sometimes had the wrong sign.", "Doping only moves the Fermi level in the static crystal's bands, which is crude at 10²¹ per cm³. Phonon drag and polarons are left out, and whether the crystal can be so doped or so heated isn't calculated."], "caution": "Some of these results are doubtful; see the notes after them.", "values": {"net_doping_per_cm3": [1e+18, 1e+19, 1e+20, 1e+21], "seebeck_coefficient_microvolt_per_K": {"300 K": [-549, -352, -169, -54], "600 K": [-651, -454, -262, -96], "900 K": [-556, -501, -310, -128]}, "seebeck_coefficient_with_scattering_by_density_of_states_microvolt_per_K": {"300 K": [-501, -304, -114, -40], "600 K": [-587, -389, -198, -68], "900 K": [-578, -446, -254, -93]}, "seebeck_coefficient_by_axis_microvolt_per_K": {"a": {"300 K": [-541, -343, -157, -45], "600 K": [-633, -435, -243, -85], "900 K": [-561, -484, -293, -116]}, "c": {"300 K": [-832, -629, -384, -75], "600 K": [-769, -570, -361, -125], "900 K": [-535, -566, -372, -157]}}, "conductivity_over_relaxation_time_1e18_per_ohm_m_s": {"300 K": [0.073, 0.73, 7.1, 59], "600 K": [0.066, 0.65, 6.4, 56], "900 K": [0.12, 0.61, 5.9, 52]}, "conductivity_over_relaxation_time_by_axis_1e18_per_ohm_m_s": {"a": {"300 K": [0.11, 1.1, 10, 64], "600 K": [0.085, 0.85, 8.1, 60], "900 K": [0.14, 0.72, 6.9, 55]}, "c": {"300 K": [0.0063, 0.067, 1.2, 49], "600 K": [0.026, 0.27, 3.0, 47], "900 K": [0.078, 0.38, 3.8, 46]}}, "undoped_seebeck_coefficient_microvolt_per_K": {"600 K": -721, "900 K": -496}, "undoped_seebeck_coefficient_with_scattering_by_density_of_states_microvolt_per_K": {"600 K": -868, "900 K": -596}, "undoped_seebeck_coefficient_by_axis_microvolt_per_K": {"a": {"600 K": -785, "900 K": -522}, "c": {"600 K": -404, "900 K": -406}}, "undoped_conductivity_over_relaxation_time_1e18_per_ohm_m_s": {"600 K": 0.0019, "900 K": 0.088}, "undoped_conductivity_over_relaxation_time_by_axis_1e18_per_ohm_m_s": {"a": {"600 K": 0.0024, "900 K": 0.1}, "c": {"600 K": 0.00097, "900 K": 0.06}}, "undoped_carriers_of_each_sign_per_cm3": {"600 K": 2.6e+16, "900 K": 1.3e+18}, "fermi_level_above_the_conduction_band_bottom_eV": {"300 K": [-0.1, -0.04, 0.03, 0.19], "600 K": [-0.26, -0.14, -0.01, 0.18], "900 K": [-0.4, -0.27, -0.08, 0.16]}, "conductivity_mass_in_electron_masses": {"300 K": [0.38, 0.39, 0.4, 0.48], "600 K": [0.43, 0.43, 0.44, 0.51], "900 K": [0.47, 0.47, 0.48, 0.54]}, "seebeck_mass_in_electron_masses": {"300 K": [1.5, 1.5, 1.6, 1.8], "600 K": [1.7, 1.7, 1.7, 1.7], "900 K": [1.7, 1.7, 1.7, 1.6]}, "highest_power_factor_over_relaxation_time_1e10_W_per_m_K2_s": {"300 K": 25, "600 K": 61, "900 K": 91}, "doping_at_that_power_factor_per_cm3": {"300 K": 4e+20, "600 K": 5e+20, "900 K": 6e+20}, "seebeck_coefficient_at_that_power_factor_microvolt_per_K": {"300 K": -98, "600 K": -148, "900 K": -165}, "with_a_coefficient_of_at_least_100_microvolt_per_K": {"highest_power_factor_over_relaxation_time_1e10_W_per_m_K2_s": {"300 K": 25}, "doping_at_that_power_factor_per_cm3": {"300 K": 4e+20}, "seebeck_coefficient_at_that_power_factor_microvolt_per_K": {"300 K": -102}}, "gap_of_these_bands_eV": 1.0}, "structure": {"cell": {"a": 5.511, "c": 7.886}, "sites": [["Sr", "4d", 0, 0.5, 0.25], ["Pd", "2a", 0, 0, 0], ["Ti", "2b", 0, 0, 0.5], ["O", "4e", 0, 0, 0.2524], ["O", "8h", 0.2202, 0.2856, 0]], "relaxed_in": "r²SCAN", "starting_structure": "a calculated one, made by putting other elements into a structure from the Materials Project or the Crystallography Open Database and relaxing it with the learned potential PET-OMat"}, "ground_state": {"method": "r²SCAN", "program": "dft", "energy_above_hull_meV_per_atom": 4, "magnetic_order": "none"}, "notes_on_the_results": {"notes": ["The undoped crystal's own electrons and holes change the coefficient by 10 μV/K or more up to 10¹⁸ per cm³ at 900 K, and the second set's often at heavier doping and lower temperature too. Those values hang on the gap, and on giving electrons and holes the same relaxation time. r²SCAN usually makes a gap too narrow. HSE06 gives these bands a gap of 2.27 eV.", "The bands have a gap of 1.00 eV, against a gap of 1.04 eV without spin–orbit coupling.", "Within 0.3 eV of their bottom, the conduction bands have minima at Γ (one valley) and at Γ (one valley, 0.15 eV higher).", "The undoped values hang on the gap, and the coefficient above all on the assumption that electrons and holes have the same relaxation time. At 600 K they hold only for a perfect crystal, since a real one's defects can outnumber so few carriers. At 600 K the coefficient can be tens of μV/K off, since the sums count no state over 18 kT from the Fermi level. At 300 K the gap is too wide for the sums to give them.", "The highest power factor is sought among the dopings of 10¹⁷ to 10²¹ per cm³ that give the coefficient the carriers' own sign, and leave the Fermi level within 0.5 eV of the gap. At 300 K its coefficient is under 100 μV/K in size, so the carriers' own conduction of heat would leave a poor thermoelectric.", "The remaining notes are on the crystal's structure and ground state.", "In our tests on compounds of Rh, Ir, Pd, Pt or Au with oxygen or a halogen, so narrow a gap in r²SCAN was typically 45 to 65% narrower than HSE06's, which may itself be too wide."]}, "run_times": {"this_property": ["r²SCAN+SOC single point with band energies, 3 runs (10 atoms, 4×4×4 k-mesh): from 9 s (bands at 48 k-points) to 25 s (bands at 232 k-points) on 16 vCPUs (AMD EPYC), summing to 58 s.", "BoltzTraP2, band interpolation and Boltzmann transport (10 atoms, 9 bands, 451 irreducible k-points): 8 s on 4 vCPUs (AMD EPYC).", "BoltzTraP2, band interpolation and search for valleys (10 atoms, 9 bands, 451 irreducible k-points): 4 s on 4 vCPUs (AMD EPYC).", "Together these used 16 vCPU-minutes."]}}